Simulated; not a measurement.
{"step": "Ir(EtCp)(CO)2* + O* → Ir(cyclo[C(CHCH3)CHCHCHCH])(CO)2* + OH*", "abbreviations": {"EtCp": "ethylcyclopentadienyl, C7H9"}, "face": "Ir(111)", "about": "Part of a network of reactions for the thermal atomic layer deposition of Ir on itself. The slab was cut from the crystal at rev-vdW-DF2's lattice (a = 3.859 Å), and is 11.1 Å thick, with its lowest 67% of atoms held. In rev-vdW-DF2's tests of this slab with Cl, CO and an adatom, a finer k-mesh than the energies' moved an energy of adsorption by up to 0.02 eV (1.0%), a wider cell (where the site was the same) by 0.05 eV (2.3%), and more held layers by 0.06 eV (2.9%), where the percentages are of those energies' mean size.", "method": "Plane-wave PAW DFT in our DFT code. rev-vdW-DF2 made the structures and vibrations, from starts that learned potentials proposed, and r²SCAN+rVV10, optB88-vdW and RPBE are single points on those structures. optB88-vdW is close kin to rev-vdW-DF2, so their agreement shows little, and RPBE has no dispersion, so it binds large fragments too weakly. A star marks what is adsorbed. Each fragment is alone in its cell on a clean face, where a film that grows is crowded and rough. Energies are electronic, with no zero-point energy unless they say so. The slab is Ir150, with its lowest 100 atoms held, in a cell of 1.61 nm² by 30 Å, with a dipole correction. Its k-mesh is 2×2 shifted for structures and 3×3 shifted for energies, which are extrapolated from a Gaussian smearing of 0.2 eV. Each energy had a search for lower electronic states. rev-vdW-DF2's also tested for a magnet, and the other methods have spin only where it found one. Wavenumbers are with the slab held still, so by the reduced mass the stretch of a bond to one of its atoms is too low, by up to about half where that atom is much the lighter. Reactants and products are each at their lowest found, and apart, from runs that aren't among those timed here. For a metal complex that any cycle doses, a whole silane, H2, O2, O3 and N2O, that is only among the forms in which it lands from the gas. Atoms count as bonded within 1.22 times the sum of their covalent radii plus 0.1 Å, and hollows of different stacking aren't told apart.", "search": "The learned potential PET-MAD began 18 scans and 40 guesses with the bonds half made, and refined the lowest, which it also tried at 24 other places. Another learned potential climbed from 32 copies of the lowest tops. DFT tried 2 of the lowest paths, and a lower one may exist. Moves between sites and conformers are taken to be faster than the step. One calculator jumped between all these structures, which is the likely cause of any warning on its trajectory's energy.", "known_errors": ["Against 15 barriers of small molecules on Ru, Rh, Ir and NiAl, derived from measurements (three are those of functionals that match molecular beams, one of them RPBE), the mean absolute error was 0.41 eV (46% of the mean size) in rev-vdW-DF2, 0.50 (55%) in r²SCAN+rVV10, 0.35 (39%) in optB88-vdW and 0.16 (18%) in RPBE. On average rev-vdW-DF2 put the 7 from the gas 0.56 eV (77%) too low, the 5 splittings on the surface 0.29 eV (31%) too low and the 3 recombinations 0.28 eV (22%) too high. In rev-vdW-DF2, 29 differences between them of over 0.2 eV (0.87 on average) were 58% off, and 86% had the right sign. So rev-vdW-DF2 missed our pass mark (0.2 eV and 25%, with differences under 50% off and 85% right in sign). RPBE met it. Trends between faces are barely tested. No measured case had a halogen, a precursor or a large ligand, or was on Mo or a silicide.", "In all 26 whole reactions that were checked against tabulated enthalpies (of metal halides, carbonyls and RuO₄), all four methods put the way from the gaseous precursor to the film too far uphill, by a mean 1.6 to 1.9 eV a molecule (47% to 57% of the mean size). Their spread doesn't show this error, and how it's shared among the steps is unknown.", "A random 162 steps were searched again on PET-MAD alone, about three times as hard and from another seed. In rev-vdW-DF2 its top was over 0.1 eV lower (about 14% of a typical barrier) in 24, and that much higher in 11. Only 10 of the lower ones were converged saddles that lead to the products, and those were at most 0.5 eV lower.", "As a test of the program alone, VASP made r²SCAN+rVV10 single points on the same structures for 1099 steps of smaller fragments without spin. Its barriers differed from our DFT code's by a mean 0.004 eV (0.6% of their mean size), and by at most 0.03."], "outcome": "The top is a saddle that was converged on DFT's forces, with a negative curvature along its mode. DFT relaxations from its two sides gave the structures before and after it. Those could stop at 0.05 eV/Å, so either may be a shelf and no true minimum.", "top_above_the_reactants_eV": {"rev-vdW-DF2": 1.15, "r²SCAN+rVV10": 1.17, "optB88-vdW": 1.2, "RPBE": 1.14, "range": "0.06 eV, 5% of their mean size (0.05 eV without RPBE)"}, "reaction_energy_eV": {"rev-vdW-DF2": -0.4, "r²SCAN+rVV10": -0.56, "optB88-vdW": -0.28, "RPBE": -0.24, "range": "0.32 eV, 86% of their mean size (0.28 eV without RPBE)", "signs": "agree"}, "rates": {"about": "By transition-state theory, at kT/h over the highest in free energy of the top and the two sides, with no tunnelling, diffusion or count of equivalent paths. Where two fragments meet, a constant is per site, and is to be multiplied by both coverages. The adsorbate's atoms vibrate harmonically on a rigid slab, with imaginary modes and those under 50 cm⁻¹ raised to that, which understates the entropy of what is loosely bound.", "°C": [200, 300, 400], "forward": {"rev-vdW-DF2_zero_point_change_to_the_top_eV": -0.16, "rev-vdW-DF2_prefactor_over_the_top_at_300_°C_per_s": "1.2e+13", "log10_rate_constant_per_s": {"rev-vdW-DF2": [2.4, 4.3, 5.7], "r²SCAN+rVV10": [2.2, 4.1, 5.5], "optB88-vdW": [1.8, 3.8, 5.3], "RPBE": [2.5, 4.4, 5.8], "range": [0.7, 0.6, 0.5], "range_without_RPBE": [0.6, 0.5, 0.4]}}, "backward": {"rev-vdW-DF2_zero_point_change_to_the_top_eV": -0.17, "rev-vdW-DF2_prefactor_over_the_top_at_300_°C_per_s": "2.5e+13", "log10_rate_constant_per_s": {"rev-vdW-DF2": [-1.4, 1.2, 3.1], "r²SCAN+rVV10": [-3.3, -0.3, 1.8], "optB88-vdW": [-0.7, 1.8, 3.6], "RPBE": [0.4, 2.7, 4.3], "range": [3.7, 3.0, 2.5], "range_without_RPBE": [2.6, 2.1, 1.8]}}}, "in_rev-vdW-DF2": {"apart": {"Ir(EtCp)(CO)2*": "Ir to 3 Ir; C to 1 Ir (×5)", "O*": "O to 3 Ir", "Ir(cyclo[C(CHCH3)CHCHCHCH])(CO)2*": "Ir to 3 Ir; C to 1 Ir (×5)", "OH*": "O to 2 Ir"}, "along_the_path": {"before": {"eV_against_the_top_on_the_structures_mesh": -0.77, "parting_C6–H8_Å": 1.1, "forming_H8–O22_Å": 2.55, "bonded": "Ir to 3 Ir; C to 1 Ir (×3); C to 2 Ir; O to 3 Ir"}, "top": {"eV_against_the_top_on_the_structures_mesh": 0.0, "parting_C6–H8_Å": 1.39, "forming_H8–O22_Å": 1.23, "bonded": "Ir to 3 Ir; C to 1 Ir (×4); O to 2 Ir"}, "after": {"eV_against_the_top_on_the_structures_mesh": -0.41, "parting_C6–H8_Å": 2.19, "forming_H8–O22_Å": 0.99, "bonded": "Ir to 3 Ir; C to 1 Ir (×3); C to 2 Ir; O to 2 Ir"}}, "at_the_top": {"bonds_to_the_slab_Å": {"Ir1–Ir(s)": [2.57, 2.68, 2.74], "C10–Ir(s)": [2.18], "C12–Ir(s)": [2.31], "C14–Ir(s)": [2.17], "C20–Ir(s)": [1.97], "O22–Ir(s)": [2.1, 2.12]}, "own_bonds_Å": {"C2–C6": 1.51, "C6–H8": 1.39, "C6–C9": 1.41, "C9–C10": 1.47, "C10–C12": 1.45, "C12–C14": 1.48, "Ir1–C16": 2.11, "C9–C16": 1.49, "C14–C16": 1.53, "Ir1–C18": 1.86, "C18–O19": 1.16, "Ir1–C20": 2.07, "C20–O21": 1.18, "H8–O22": 1.23}, "bader_charge_e": -0.67, "bader_charges_e": {"Ir1": 0.41, "C2": 0.03, "C6": -0.11, "C9": -0.02, "C10": -0.09, "C12": -0.12, "C14": -0.08, "C16": -0.12, "C18": 0.94, "O19": -1.1, "C20": 0.82, "O21": -1.08, "O22": -0.88}, "work_function_eV": {"clean": 5.75, "with_it": 5.02}, "d_band_centre_of_the_bonded_atoms_when_clean_eV": -2.13, "largest_move_of_a_slab_atom_Å": 0.19, "wavenumbers_cm-1": "1294i 47 57 63 76 84 92 109 134 147 155 184 225 234 245 279 315 351 399 413 430 435 450 462 473 500 521 534 582 629 680 728 816 837 848 876 906 931 951 979 992 1019 1028 1049 1152 1163 1171 1196 1240 1258 1267 1325 1365 1420 1430 1493 1798 1981 2922 2929 2949 2972 2984 3019 3024 3066", "structure_Å": "Ir1 0.00 0.00 2.15; C2 2.64 0.42 4.50; H3 2.51 -0.05 5.49; H4 1.65 0.79 4.19; H5 3.28 1.30 4.63; C6 3.23 -0.55 3.51; H7 4.27 -0.86 3.71; H8 3.61 0.26 2.45; C9 2.45 -1.56 2.91; C10 3.00 -2.78 2.33; H11 3.99 -3.13 2.64; C12 1.89 -3.69 2.08; H13 1.98 -4.77 2.27; C14 0.61 -2.98 2.24; H15 -0.21 -3.56 2.69; C16 0.96 -1.69 2.97; H17 0.64 -1.74 4.03; C18 -1.34 -0.01 3.45; O19 -2.22 -0.07 4.19; C20 0.22 2.06 2.14; O21 0.38 2.81 3.04; O22 4.09 0.90 1.52; Ir(s) -1.27 -0.56 0.00; Ir(s) 1.52 -0.53 0.01; Ir(s) 0.14 1.89 0.18; Ir(s) 2.91 -2.91 0.16; Ir(s) 0.13 -2.90 0.12; Ir(s) 4.26 -0.53 0.00; Ir(s) 2.90 1.84 0.04"}}, "notes": ["Whatever has over nine atoms other than H is in a wider cell than the rest. Each energy is taken against its own cell's clean slab."], "doubts": ["Some of these results are doubtful; see the notes after them."], "notes_on_the_results": {"doubts": ["Ir(EtCp)(CO)2* has a ring that lies on the slab, and holds its Ir by only one carbon, so it's well on the way to splitting.", "Ir(cyclo[C(CHCH3)CHCHCHCH])(CO)2* has a ring that lies on the slab, and holds its Ir by only one carbon, so it's well on the way to splitting."]}, "run_times": ["a search for a fragment's poses with the learned potential PET-MAD (171 atoms): 3,372 s on 16 vCPUs (AMD EPYC).", "a search for a step's saddles with the learned potential PET-MAD (172 atoms): 3,942 s on 16 vCPUs (AMD EPYC).", "rev-vdW-DF2 search for a saddle and its ends in our DFT code, with the learned potential PET-MAD choosing the steps (172 atoms): 4,154 s on 16 vCPUs (AMD EPYC).", "rev-vdW-DF2 relaxation of a slab in our DFT code (150 atoms): 177 s on 16 vCPUs (AMD EPYC).", "a run of our DFT code that needed more memory, 2 runs (150 to 172 atoms): 260 to 394 s each on 16 vCPUs (AMD EPYC).", "rev-vdW-DF2 single point on a slab in our DFT code, with a search for lower electronic states, 2 runs (150 to 172 atoms): 962 to 1,349 s each on 32 vCPUs (AMD EPYC, Intel Xeon).", "r²SCAN+rVV10 single point on a slab in our DFT code, with a search for lower electronic states, 2 runs (150 to 172 atoms): 475 to 2,109 s each on 16 vCPUs (AMD EPYC).", "optB88-vdW single point on a slab in our DFT code, with a search for lower electronic states, 2 runs (150 to 172 atoms): 189 to 343 s each on 16 vCPUs (AMD EPYC).", "RPBE single point on a slab in our DFT code, with a search for lower electronic states, 2 runs (150 to 172 atoms): 123 to 257 s each on 16 vCPUs (AMD EPYC).", "rev-vdW-DF2 single point on a slab in our DFT code, with a search for lower electronic states (150 atoms): 111 s on 16 vCPUs (AMD EPYC).", "searches for saddles and their ends with a learned potential, and not DFT (172 atoms): 33 s on one shared H100.", "rev-vdW-DF2 force constants of an adsorbate by finite differences in our DFT code, 4 runs (172 atoms): 2,292 to 3,205 s each on 16 vCPUs (AMD EPYC)."]}